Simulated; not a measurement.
{"formula": "K4Ce3PuSe8", "space_group": "R-3m", "property": "Bader charges", "method": {"name": "r²SCAN+rVV10, with Bader's analysis of the density", "program": "our DFT code", "known_error": "In our tests on over 100 crystals, our DFT code's and VASP's mean charges of an element differed by 0.01 e in the median, and by about 0.3 e at most, in perchlorates, where our DFT code's match a calculation with all the electrons."}, "notes": ["A Bader charge is not an oxidation state: in a salt it's usually smaller, and in an alloy it also counts how the atoms share the space.", "Our own script averages the atoms' charges, and gives any maximum of the density on a bond between two like atoms of a non-metal or metalloid to those atoms.", "The values leave out spin–orbit coupling.", "The remaining notes are on the crystal's structure and ground state.", "r²SCAN leaves the 4f electron of trivalent Ce at the Fermi level, which can make an insulator a metal. A partly filled 4f shell has several states in r²SCAN, and a calculation can end in one that is up to 0.1 eV per atom above the lowest.", "A partly filled 5f shell has several states in r²SCAN, and a calculation can end in one that is up to 0.1 eV per atom above the lowest, with another gap and another ranking of the magnetic orders.", "r²SCAN puts the filled 5f levels of plutonium too high and the empty ones too low, so the real gap may be much wider than r²SCAN's.", "r²SCAN+rVV10 can choose the wrong magnetic order, or give one to a crystal that really has none."], "caution": "The crystal's structure or ground state is in some doubt; see the notes after the results.", "values": {"mean_charges_e": {"K": 0.8, "Ce": 1.81, "Pu": 1.76, "Se": -1.3}, "mean_basin_volumes_Å3": {"K": 21.7, "Ce": 21.5, "Pu": 22.1, "Se": 40.0}}, "structure": {"cell": {"a": 8.707, "c": 22.55}, "sites": [["K", "3a", 0, 0, 0], ["K", "9e", 0.5, 0, 0], ["Ce", "9d", 0.5, 0, 0.5], ["Pu", "3b", 0, 0, 0.5], ["Se", "6c", 0, 0, 0.2383], ["Se", "18h", 0.1651, 0.8349, 0.5707]], "relaxed_in": "r²SCAN+rVV10", "starting_structure": "a calculated one from the Alexandria database"}, "ground_state": {"method": "r²SCAN+rVV10", "program": "our DFT code", "energy_above_hull_meV_per_atom": 1, "magnetic_order": "antiferromagnetic", "kind_of_order_is_decided_in_this_method": false}, "notes_on_the_results": {"notes": ["The remaining notes are on the crystal's structure and ground state.", "The ground state's moments on plutonium are the spins alone, without the orbital moments that spin–orbit coupling brings. The real moments on plutonium, and their order, may be quite different, or they may vanish.", "The ground state's band edges weren't searched for again with spin–orbit coupling, so its gap with that may be too wide."]}, "run_times": {"this_property": ["Our DFT code, r²SCAN+rVV10 single point with Bader charges (32 atoms, 48 k-points, spin-polarised): 21 min on 16 vCPUs (Intel Xeon)."]}}